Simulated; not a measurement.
{"formula": "La8Ir3Au3N", "space_group": "R-3m", "property": "orbital make-up of the electronic states", "method": {"name": "r²SCAN, with Löwdin's projections of the states", "program": "our DFT code", "known_error": "In our tests on 61 crystals, our DFT code and VASP agreed within 0.05 eV on a centre and 1 point on a share nine times in ten, but another choice of orbitals often changes a share by 10 to 60% of itself, and typically moves a centre by 0.1 eV, or by 0.3 for an early metal's d and 0.7 for a metal's p."}, "notes": ["Our DFT code projects the states on free atoms' orbitals, made orthogonal by Löwdin's method, and our own script averages over energy, so counts and shares are approximate.", "A shell's centre is the mean energy of the middle 80% of its filled states, over all its element's atoms, and its marks are the means around their 10% and 90% points. Its count includes its share of the bonds, so a formally empty shell has one too.", "What a shell has below the lowest energy that is counted, as in the 2s bands of N, O and F, is left out, so its count can be short.", "Energies are from the Fermi level, and states are counted down to −12 eV. A shell may have gaps between its marks, so its centre is a mean and needn't be a level. Weight in a distant band can pull a mark far out, and the centre too.", "Densities of states are of both spins, and are converged to about 5%, except beside narrow peaks and in dips. Those at the Fermi level are averaged over about 0.1 eV, so beside a steep edge they take in its tail.", "The rest of the states lies in shells that aren't named, such as most elements' outer s, or in no orbital, as between the atoms. Most metals' empty p shells aren't projected on, so their neighbours' counts and shares take in part of that weight.", "The d shell of La is wide enough to take in part of the neighbours' states, so its weight in the filled states and at the Fermi level can be too high.", "The f shell of La is empty in the free atom, so its count is mixed in from other states, and its weight in the filled states and at the Fermi level depends much on the projection.", "These states are calculated without spin–orbit coupling, which would split Au 5d and Ir 5d."], "values": {"filled_shells": {"La 5d": {"electrons_per_atom": 2.0, "centre_eV": -2.57, "lower_mark_eV": -4.8, "upper_mark_eV": -0.3}, "La 4f": {"electrons_per_atom": 0.2, "centre_eV": -2.32, "lower_mark_eV": -4.0, "upper_mark_eV": -0.3}, "Ir 5d": {"electrons_per_atom": 8.0, "centre_eV": -2.72, "lower_mark_eV": -3.4, "upper_mark_eV": -2.2}, "Au 5d": {"electrons_per_atom": 9.6, "centre_eV": -5.05, "lower_mark_eV": -5.3, "upper_mark_eV": -4.6}, "N 2p": {"electrons_per_atom": 4.0, "centre_eV": -3.15, "lower_mark_eV": -3.3, "upper_mark_eV": -2.4}}, "states_at_the_fermi_level_per_eV_per_atom": 0.53, "mean_states_per_eV_per_atom_in_ranges_from_the_fermi_level": {"−1.5 to 0 eV": 0.39, "−0.3 to 0 eV": 0.56, "0 to 0.3 eV": 0.62, "0 to 1.5 eV": 1.09}, "shares_at_the_fermi_level_percent": {"La 5d": 57, "La 4f": 7, "Ir 5d": 4, "N 2p": 2, "Au 5d": 1, "the rest": 29}, "states_at_the_fermi_level_per_eV_per_atom_of_its_element": {"La 5d": 0.57, "La 4f": 0.071, "Ir 5d": 0.094, "Au 5d": 0.033, "N 2p": 0.14}}, "structure": {"cell": {"a": 8.301, "c": 21.737}, "sites": [["La", "6c", 0, 0, 0.2413], ["La", "18h", 0.1553, 0.8447, 0.568], ["Ir", "9d", 0.5, 0, 0.5], ["Au", "9e", 0.5, 0, 0], ["N", "3b", 0, 0, 0.5]], "relaxed_in": "r²SCAN", "starting_structure": "a calculated one from the Alexandria database"}, "ground_state": {"method": "r²SCAN", "program": "our DFT code", "energy_above_hull_meV_per_atom": 81, "magnetic_order": "none"}, "notes_on_the_results": {"notes": ["Within 1.5 eV of the Fermi level the density of states, per eV and atom and averaged over about 0.1 eV, is highest (1.57) at +0.70 eV. Within 1.5 eV of the Fermi level it is lowest (0.038) at the lower end of that range."]}, "run_times": {"this_property": ["Our DFT code, r²SCAN single point with density of states (15 atoms, 5×5×5 k-mesh, 10×10×10 k-mesh for the density of states): 38 s on 16 vCPUs (AMD EPYC)."]}}